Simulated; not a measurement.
{"formula": "Na2PdSiP2", "space_group": "Ibam", "property": "Bader charges", "method": {"name": "r²SCAN, with Bader's analysis of the density", "program": "our DFT code", "known_error": "In our tests on over 100 crystals, our DFT code's and VASP's mean charges of an element differed by 0.01 e in the median, and by about 0.3 e at most, in perchlorates, where our DFT code's match a calculation with all the electrons."}, "notes": ["A Bader charge is not an oxidation state: in a salt it's usually smaller, and in an alloy it also counts how the atoms share the space.", "Our own script averages the atoms' charges, and gives any maximum of the density on a bond between two like atoms of a non-metal or metalloid to those atoms."], "values": {"mean_charges_e": {"Na": 0.82, "Pd": -0.3, "Si": 1.65, "P": -1.49}, "mean_basin_volumes_Å3": {"Na": 9.6, "Pd": 19.5, "Si": 9.3, "P": 30.2}}, "structure": {"cell": {"a": 5.31, "b": 13.567, "c": 6.025}, "sites": [["Na", "8j", 0.2054, 0.1767, 0], ["Pd", "4a", 0, 0, 0.25], ["Si", "4b", 0.5, 0, 0.25], ["P", "8j", 0.2014, 0.3973, 0]], "relaxed_in": "r²SCAN", "starting_structure": "a calculated one from the Alexandria database"}, "ground_state": {"method": "r²SCAN", "program": "our DFT code", "energy_above_hull_meV_per_atom": 91, "magnetic_order": "none"}, "notes_on_the_results": {"notes": ["The remaining notes are on the crystal's structure and ground state.", "At its size, the gap in r²SCAN is typically 20 to 40% too narrow, by our tests, and can be under half the real one."]}, "run_times": {"this_property": ["Our DFT code, r²SCAN single point with Bader charges (12 atoms, 200 k-points): 22 s on 4 vCPUs (Intel Xeon)."]}}